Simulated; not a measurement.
{"material": "Mo on InGaP₂(110)", "family": "semiconductors under one contact", "design": {"semiconductor": "InGaP2", "face": "(110)", "contact": "Mo"}, "name": "Mo on InGaP₂(110)", "semiconductor": "InGaP2", "semiconductor_face": "(110)", "contact": "Mo", "contact_structure": "bcc", "contact_space_group": "Im-3m", "spin": "none, so any magnetic order is left out", "terminating_element": null, "segregated_element": null, "method": "Periodic cells of alternating semiconductor and contact, each with two interfaces and its own orientation of the contact, which takes the strain. The learned potential PET-MAD chose each cell's endings and arrangement. Our DFT code then relaxed all but the semiconductor's middle in r²SCAN (PAW, 480 eV). A barrier joins r²SCAN's Fermi level to the bulk's HSE06 band edges through the electrostatic potential in that middle, with spin–orbit coupling in the valence edge. It and the interface energy are means of the cell's two interfaces. The interface energy is against the bulk semiconductor and the strained contact, whose strain energy is the learned potential's, at the chemical potentials given, which are in the middle of any range that is left free, and against the pure element for any added atoms. That with no reservoir has each cell at the potentials that favour it least, of those that the two crystals allow with the difference between the two mixed elements held as given. A relaxation has settled once its forces are under 0.12 eV/Å and the next step promises under 0.03 eV, or once they are under 0.35 eV/Å and two steps have gained under 0.03 eV.", "check_against_measurements": {"summary": "The calculated electron barriers were compared with 84 published values, for cleanly laid metals and a few silicides on 16 semiconductors, and their difference between two semiconductors under one contact was 0.42 eV off (root mean square), or 0.38 eV without two partly finished cases. Diamond, SiC, GaN and ZnO were then set aside, as their barriers had been 0.6 to 1.2 eV off in separate checks of changing the contact, and on the other eleven it was 0.30 eV off, against 0.58 eV for predicting none, with barriers that were 0.16 eV too low on average, and nearly 0.4 eV on ZnS, ZnTe and CdTe. The difference between two contacts on one III–V crystal was worse than predicting none, and so was that between two nitrides or other such compounds on Si or Ge. On Ge, counting a later comparison, six of the seven contacts that were calculated under 0.35 eV measure 0.49 to 0.60. The ordered alloys, InAs, GaSb, AlSb, AlP, BP, BAs, BeTe, CdSe, the polar faces of CdS, compound contacts on any of these but Si and Ge, hole barriers, interface energies and the effect of changing the face are unchecked.", "properties": {"electron barrier": {"bar": "missed, with an error in a change of 0.42 eV, against a bar of 0.40 and 1.50 for predicting no change, once two partly finished cases are counted", "least_change_taken_as_resolved": "0.45 eV"}}, "failed": {"a barrier's change between two contacts on one III–V crystal": "an error in a change of 0.22 eV, against a bar of 0.40 and 0.17 for predicting no change", "a barrier's change between two nitrides or other such compounds on Si or Ge": "an error in a change of 0.36 eV, against a bar of 0.40 and 0.26 for predicting no change"}}, "notes": ["every interface is clean and at 0 K; the search lets the outer 3 to 4 Å of each crystal mix, which for a reactive metal can take up most or all of the contact, as that may be only 11 Å thick", "the search is short and can miss the lowest arrangement, and the barriers have no image lowering or band bending", "the k-mesh is shifted to leave out the zone's centre, so states at a band's very edge aren't sampled; a negative barrier means that the Fermi level lies in the band, and its size is rough", "VASP supplied the band edges' small steps from the k-mesh to the true extrema, and the spin–orbit shift", "the two mixed elements' chemical potentials differ as the energies of formation of InP and GaP do, or as nearly as the contact allows", "InGaP₂ is an ordered crystal, which stands for the alloy with equal parts"], "caution": "Some of these results are doubtful; see the notes after them.", "electron_barrier_eV": 0.85, "hole_barrier_eV": 0.89, "hse06_band_gap_eV": 1.73, "interface_energy_J_per_m2": 0.99, "interface_energy_with_no_reservoir_J_per_m2": 1.12, "values_are": "means over the cells", "cells_without_a_result": 0, "barrier_standard_error_eV": 0.08, "barrier_standard_error_is": "from the 0.14 eV by which such a contact's cells usually scatter", "chemical_potentials_against_the_elements_eV": {"In": -0.35, "Ga": -0.64, "P": -0.35, "Mo": 0.0}, "cells": [{"contact_face": "(100)", "contact_strains_percent": [4.1, -1.7], "area_angstrom2": 91.5, "formula": "Ga28In26Mo73P58", "electron_barrier_eV": 0.79, "hole_barrier_eV": 0.94, "interface_energy_J_per_m2": 0.94, "rough_electron_barriers_at_the_semiconductors_upper_and_lower_faces_from_the_field_in_its_middle_eV": [0.86, 0.72], "depth_of_the_deepest_atom_whose_bonding_differs_from_the_bulks_angstrom": 4.1, "k_mesh": [4, 4, 1], "largest_force_eV_per_angstrom": 0.057, "relaxation_settled": true, "thickest_mixed_layer_angstrom": 1.7, "contact_atoms": 73, "contact_atoms_over_3.6_angstrom_from_the_semiconductors": 36, "structure_from_the_learned_potential": {"lattice_angstrom": [[8.004, 5.714, 0.0], [-8.004, 5.714, 0.0], [-6.72, -0.53, 39.88]], "species": ["Mo", "Mo", "Mo", "Mo", "Mo", "Mo", "Mo", "Mo", "Mo", "Mo", "Mo", "Mo", "Mo", "Mo", "Mo", "Mo", "Mo", "Mo", "Mo", "Mo", "Mo", "Mo", "Mo", "Mo", "Mo", "Mo", "Mo", "P", "P", "P", "P", "P", "Ga", "Ga", "Ga", "Ga", "In", "In", "In", "In", "P", "P", "P", "P", "P", "P", "Ga", "P", "P", "Ga", "Ga", "Ga", "In", "In", "In", "In", "P", "P", "P", "P", "Ga", "P", "Ga", "P", "Ga", "P", "Ga", "P", "P", "In", "P", "In", "P", "In", "P", "In", "Ga", "P", "Ga", "P", "Ga", "P", "Ga", "P", "P", "In", "P", "In", "P", "In", "P", "In", "Ga", "P", "Ga", "P", "Ga", "P", "Ga", "P", "P", "In", "P", "In", "P", "In", "P", "In", "Ga", "P", "Ga", "P", "Ga", "P", "Ga", "P", "P", "P", "P", "P", "In", "In", "In", "In", "P", "Ga", "Ga", "P", "In", "Ga", "Mo", "In", "Ga", "P", "P", "P", "P", "P", "P", "P", "Mo", "Mo", "Mo", "Mo", "Mo", "Mo", "Mo", "Mo", "Mo", "Mo", "Mo", "Mo", "Mo", "Mo", "Mo", "Mo", "Mo", "Mo", "Mo", "Mo", "Mo", "Mo", "Mo", "Mo", "Mo", "Mo", "Mo", "Mo", "Mo", "Mo", "Mo", "Mo", "Mo", "Mo", "Mo", "Mo", "Mo", "Mo", "Mo", "Mo", "Mo", "Mo", "Mo", "Mo", "Mo"], "cartesian_positions_angstrom": [[1.028, 3.69, -18.814], [5.478, 4.318, -18.815], [-6.085, 4.96, -18.807], [2.807, 6.228, -18.808], [-3.426, 3.06, -18.804], [-1.641, 5.598, -18.803], [-0.742, 1.147, -18.789], [0.139, 8.137, -18.786], [-4.305, 7.496, -18.778], [-1.186, 3.365, -17.285], [2.356, 8.465, -17.284], [-2.082, 7.815, -17.273], [5.013, 6.546, -17.274], [1.467, 1.468, -17.258], [3.264, 3.993, -17.225], [0.569, 5.926, -17.22], [-0.294, 10.346, -17.209], [-3.867, 5.293, -17.204], [5.532, 4.306, -15.719], [1.049, 3.615, -15.71], [2.751, 6.306, -15.704], [-6.075, 4.983, -15.678], [-1.657, 5.594, -15.673], [-3.419, 2.999, -15.663], [0.134, 8.068, -15.618], [-0.75, 1.194, -15.621], [-4.303, 7.535, -15.598], [4.996, 6.455, -14.67], [-1.19, 3.426, -14.641], [2.328, 8.483, -14.583], [-2.084, 7.796, -14.518], [1.498, 1.47, -14.474], [3.298, 4.228, -14.234], [-0.264, 10.401, -14.223], [-3.866, 5.289, -14.191], [0.592, 5.706, -14.092], [-1.864, 3.098, -12.056], [1.844, 2.616, -12.021], [2.071, 8.642, -11.994], [-2.031, 8.41, -11.98], [-3.948, 4.515, -11.917], [3.9, 4.134, -11.91], [-0.056, 10.007, -11.891], [0.194, 4.582, -11.901], [5.991, 7.034, -10.186], [2.049, 7.054, -10.028], [3.978, 5.682, -10.079], [-6.044, 6.922, -9.953], [-1.965, 6.968, -9.936], [-0.056, 11.394, -9.975], [-3.98, 5.718, -9.903], [0.072, 5.734, -9.886], [-1.997, 2.803, -8.064], [2.02, 2.859, -8.012], [2.009, 8.586, -7.997], [-2.014, 8.581, -7.989], [4.01, 4.433, -8.031], [-0.018, 10.112, -7.984], [-3.98, 4.38, -7.965], [0.006, 4.374, -7.965], [-4.002, 5.714, -6.003], [2.001, 7.021, -6.003], [8.004, 5.714, -6.003], [-2.001, 7.021, -6.003], [0.0, 5.714, -6.003], [6.003, 7.021, -6.003], [4.002, 5.714, -6.003], [-6.003, 7.021, -6.003], [-4.002, 4.406, -4.002], [2.001, 8.57, -4.002], [0.0, 10.119, -4.002], [-2.001, 8.57, -4.002], [0.0, 4.406, -4.002], [-2.001, 2.857, -4.002], [4.002, 4.406, -4.002], [2.001, 2.857, -4.002], [-4.002, 5.714, -2.001], [2.001, 7.021, -2.001], [8.004, 5.714, -2.001], [-2.001, 7.021, -2.001], [0.0, 5.714, -2.001], [6.003, 7.021, -2.001], [4.002, 5.714, -2.001], [-6.003, 7.021, -2.001], [-4.002, 4.406, 0.0], [2.001, 8.57, 0.0], [0.0, 10.119, 0.0], [-2.001, 8.57, 0.0], [0.0, 4.406, 0.0], [-2.001, 2.857, 0.0], [4.002, 4.406, 0.0], [2.001, 2.857, 0.0], [-4.002, 5.714, 2.001], [2.001, 7.021, 2.001], [8.004, 5.714, 2.001], [-2.001, 7.021, 2.001], [0.0, 5.714, 2.001], [6.003, 7.021, 2.001], [4.002, 5.714, 2.001], [-6.003, 7.021, 2.001], [-4.002, 4.406, 4.002], [2.001, 8.57, 4.002], [0.0, 10.119, 4.002], [-2.001, 8.57, 4.002], [0.0, 4.406, 4.002], [-2.001, 2.857, 4.002], [4.002, 4.406, 4.002], [2.001, 2.857, 4.002], [-4.002, 5.714, 6.003], [2.001, 7.021, 6.003], [8.004, 5.714, 6.003], [-2.001, 7.021, 6.003], [0.0, 5.714, 6.003], [6.003, 7.021, 6.003], [4.002, 5.714, 6.003], [-6.003, 7.021, 6.003], [4.098, 4.336, 7.866], [-0.085, 10.062, 7.94], [0.031, 4.362, 7.97], [-3.989, 4.419, 7.948], [2.006, 8.596, 7.976], [2.074, 2.841, 8.009], [-2.061, 2.794, 8.011], [-1.936, 8.324, 8.286], [-0.161, 6.097, 9.318], [3.655, 5.474, 9.818], [0.924, 10.561, 10.021], [4.49, 7.682, 10.006], [-5.072, 7.032, 10.093], [-2.083, 5.144, 10.402], [-4.598, 4.227, 10.445], [-2.092, 8.254, 11.222], [0.491, 6.276, 11.72], [3.197, 4.502, 11.979], [-0.404, 10.692, 12.049], [2.239, 8.698, 12.098], [4.982, 7.036, 12.09], [-3.838, 5.728, 12.179], [1.375, 1.9, 12.175], [-1.173, 3.818, 12.2], [-4.383, 7.97, 13.086], [5.377, 4.821, 13.104], [-6.099, 5.335, 13.15], [-0.818, 1.552, 13.153], [1.05, 4.09, 13.196], [0.088, 8.554, 13.223], [2.793, 6.616, 13.23], [-3.482, 3.462, 13.242], [-1.712, 6.015, 13.267], [-2.146, 8.248, 14.77], [-0.336, 10.759, 14.795], [1.47, 1.868, 14.803], [0.537, 6.331, 14.822], [2.303, 8.88, 14.827], [-1.257, 3.795, 14.839], [-3.918, 5.709, 14.852], [3.222, 4.412, 14.848], [4.978, 6.948, 14.854], [-4.347, 7.916, 16.322], [5.437, 4.733, 16.329], [0.987, 4.109, 16.347], [-0.79, 1.565, 16.344], [-6.147, 5.379, 16.35], [0.086, 8.555, 16.355], [2.757, 6.651, 16.357], [-1.683, 6.023, 16.376], [-3.461, 3.485, 16.378], [-0.352, 10.777, 17.92], [1.422, 1.889, 17.925], [3.205, 4.428, 17.933], [2.311, 8.872, 17.928], [-3.909, 5.698, 17.938], [-2.129, 8.238, 17.919], [4.989, 6.966, 17.936], [-1.238, 3.791, 17.93], [0.534, 6.333, 17.932], [0.088, 8.558, 19.503], [-6.136, 5.38, 19.517], [-4.359, 7.924, 19.496], [2.763, 6.649, 19.512], [-3.466, 3.476, 19.523], [-1.688, 6.014, 19.513], [5.426, 4.746, 19.518], [-0.798, 1.573, 19.505], [0.984, 4.112, 19.522]]}, "structure_relaxed_in_r2scan": {"lattice_angstrom": [[8.004, 5.714, 0.0], [-8.004, 5.714, 0.0], [-6.727, -0.539, 39.823]], "species": ["Mo", "Mo", "Mo", "Mo", "Mo", "Mo", "Mo", "Mo", "Mo", "Mo", "Mo", "Mo", "Mo", "Mo", "Mo", "Mo", "Mo", "Mo", "Mo", "Mo", "Mo", "Mo", "Mo", "Mo", "Mo", "Mo", "Mo", "P", "P", "P", "P", "P", "Ga", "Ga", "Ga", "Ga", "In", "In", "In", "In", "P", "P", "P", "P", "P", "P", "Ga", "P", "P", "Ga", "Ga", "Ga", "In", "In", "In", "In", "P", "P", "P", "P", "Ga", "P", "Ga", "P", "Ga", "P", "Ga", "P", "P", "In", "P", "In", "P", "In", "P", "In", "Ga", "P", "Ga", "P", "Ga", "P", "Ga", "P", "P", "In", "P", "In", "P", "In", "P", "In", "Ga", "P", "Ga", "P", "Ga", "P", "Ga", "P", "P", "In", "P", "In", "P", "In", "P", "In", "Ga", "P", "Ga", "P", "Ga", "P", "Ga", "P", "P", "P", "P", "P", "In", "In", "In", "In", "P", "Ga", "Ga", "P", "In", "Ga", "Mo", "In", "Ga", "P", "P", "P", "P", "P", "P", "P", "Mo", "Mo", "Mo", "Mo", "Mo", "Mo", "Mo", "Mo", "Mo", "Mo", "Mo", "Mo", "Mo", "Mo", "Mo", "Mo", "Mo", "Mo", "Mo", "Mo", "Mo", "Mo", "Mo", "Mo", "Mo", "Mo", "Mo", "Mo", "Mo", "Mo", "Mo", "Mo", "Mo", "Mo", "Mo", "Mo", "Mo", "Mo", "Mo", "Mo", "Mo", "Mo", "Mo", "Mo", "Mo"], "cartesian_positions_angstrom": [[1.031, 3.696, -18.81], [5.486, 4.317, -18.823], [-6.075, 4.957, -18.815], [2.81, 6.224, -18.803], [-3.414, 3.053, -18.796], [-1.641, 5.601, -18.816], [-0.741, 1.148, -18.789], [0.145, 8.131, -18.807], [-4.302, 7.499, -18.796], [-1.188, 3.357, -17.27], [2.361, 8.456, -17.247], [-2.078, 7.815, -17.26], [5.024, 6.551, -17.248], [1.47, 1.474, -17.241], [3.287, 3.994, -17.231], [0.574, 5.91, -17.248], [-0.288, 10.346, -17.22], [-3.86, 5.274, -17.221], [5.542, 4.282, -15.762], [1.058, 3.589, -15.746], [2.739, 6.319, -15.724], [-6.064, 4.982, -15.749], [-1.648, 5.605, -15.744], [-3.433, 2.972, -15.632], [0.12, 8.072, -15.694], [-0.729, 1.211, -15.62], [-4.293, 7.538, -15.686], [5.029, 6.432, -14.634], [-1.199, 3.451, -14.634], [2.284, 8.489, -14.528], [-2.086, 7.769, -14.463], [1.562, 1.456, -14.406], [3.29, 4.223, -14.232], [-0.228, 10.397, -14.221], [-3.86, 5.36, -14.188], [0.605, 5.696, -14.114], [-1.893, 3.104, -12.064], [1.796, 2.592, -11.992], [2.076, 8.699, -11.966], [-2.06, 8.411, -11.968], [-3.948, 4.576, -11.938], [3.861, 4.112, -11.929], [-0.084, 10.011, -11.905], [0.174, 4.598, -11.934], [5.98, 7.034, -10.186], [2.043, 7.056, -10.041], [3.967, 5.672, -10.102], [-6.058, 6.918, -9.924], [-1.968, 6.976, -9.927], [-0.07, 11.392, -9.978], [-3.981, 5.737, -9.899], [0.064, 5.736, -9.906], [-2.002, 2.8, -8.073], [2.013, 2.865, -8.006], [2.007, 8.577, -8.008], [-2.018, 8.585, -7.986], [4.003, 4.436, -8.034], [-0.019, 10.108, -7.981], [-3.985, 4.379, -7.968], [-0.0, 4.38, -7.972], [-4.002, 5.714, -6.003], [2.001, 7.021, -6.003], [8.004, 5.714, -6.003], [-2.001, 7.021, -6.003], [0.0, 5.714, -6.003], [6.003, 7.021, -6.003], [4.002, 5.714, -6.003], [-6.003, 7.021, -6.003], [-4.002, 4.406, -4.002], [2.001, 8.57, -4.002], [0.0, 10.119, -4.002], [-2.001, 8.57, -4.002], [0.0, 4.406, -4.002], [-2.001, 2.857, -4.002], [4.002, 4.406, -4.002], [2.001, 2.857, -4.002], [-4.002, 5.714, -2.001], [2.001, 7.021, -2.001], [8.004, 5.714, -2.001], [-2.001, 7.021, -2.001], [0.0, 5.714, -2.001], [6.003, 7.021, -2.001], [4.002, 5.714, -2.001], [-6.003, 7.021, -2.001], [-4.002, 4.406, 0.0], [2.001, 8.57, 0.0], [0.0, 10.119, 0.0], [-2.001, 8.57, 0.0], [0.0, 4.406, 0.0], [-2.001, 2.857, 0.0], [4.002, 4.406, 0.0], [2.001, 2.857, 0.0], [-4.002, 5.714, 2.001], [2.001, 7.021, 2.001], [8.004, 5.714, 2.001], [-2.001, 7.021, 2.001], [0.0, 5.714, 2.001], [6.003, 7.021, 2.001], [4.002, 5.714, 2.001], [-6.003, 7.021, 2.001], [-4.002, 4.406, 4.002], [2.001, 8.57, 4.002], [0.0, 10.119, 4.002], [-2.001, 8.57, 4.002], [0.0, 4.406, 4.002], [-2.001, 2.857, 4.002], [4.002, 4.406, 4.002], [2.001, 2.857, 4.002], [-4.002, 5.714, 6.003], [2.001, 7.021, 6.003], [8.004, 5.714, 6.003], [-2.001, 7.021, 6.003], [0.0, 5.714, 6.003], [6.003, 7.021, 6.003], [4.002, 5.714, 6.003], [-6.003, 7.021, 6.003], [4.084, 4.348, 7.87], [-0.095, 10.112, 7.993], [0.03, 4.36, 7.978], [-4.013, 4.439, 7.946], [1.98, 8.642, 7.937], [2.065, 2.849, 8.001], [-2.08, 2.82, 8.003], [-1.929, 8.312, 8.336], [-0.044, 6.101, 9.342], [3.538, 5.482, 9.801], [0.973, 10.565, 10.081], [4.449, 7.683, 10.0], [-5.049, 7.074, 10.113], [-2.015, 5.182, 10.398], [-4.568, 4.247, 10.493], [-2.092, 8.25, 11.312], [0.515, 6.29, 11.743], [3.185, 4.47, 11.942], [-0.455, 10.63, 12.044], [2.249, 8.71, 12.102], [4.942, 7.022, 12.077], [-3.822, 5.745, 12.189], [1.348, 1.846, 12.194], [-1.155, 3.828, 12.167], [-4.415, 7.964, 13.125], [5.334, 4.846, 13.162], [-6.093, 5.308, 13.157], [-0.861, 1.541, 13.146], [1.044, 4.078, 13.22], [0.132, 8.541, 13.303], [2.802, 6.615, 13.26], [-3.475, 3.458, 13.229], [-1.695, 5.986, 13.296], [-2.156, 8.247, 14.765], [-0.34, 10.771, 14.777], [1.444, 1.863, 14.801], [0.548, 6.299, 14.827], [2.318, 8.86, 14.819], [-1.256, 3.77, 14.821], [-3.925, 5.691, 14.839], [3.205, 4.406, 14.831], [4.97, 6.95, 14.845], [-4.344, 7.897, 16.326], [5.429, 4.712, 16.334], [0.987, 4.104, 16.353], [-0.792, 1.552, 16.338], [-6.143, 5.368, 16.344], [0.08, 8.544, 16.358], [2.753, 6.648, 16.364], [-1.678, 6.018, 16.364], [-3.468, 3.483, 16.369], [-0.343, 10.776, 17.866], [1.424, 1.887, 17.878], [3.198, 4.42, 17.876], [2.313, 8.869, 17.887], [-3.909, 5.693, 17.895], [-2.131, 8.238, 17.878], [4.994, 6.95, 17.89], [-1.246, 3.779, 17.872], [0.528, 6.329, 17.898], [0.085, 8.542, 19.49], [-6.14, 5.37, 19.488], [-4.352, 7.914, 19.488], [2.758, 6.64, 19.498], [-3.469, 3.474, 19.499], [-1.685, 6.01, 19.497], [5.423, 4.735, 19.489], [-0.799, 1.563, 19.488], [0.984, 4.111, 19.5]]}}, {"contact_face": "(100)", "contact_strains_percent": [4.4, -1.9], "area_angstrom2": 91.5, "formula": "Ga27In25Mo73P56", "electron_barrier_eV": 0.83, "hole_barrier_eV": 0.9, "interface_energy_J_per_m2": 0.9, "depth_of_the_deepest_atom_whose_bonding_differs_from_the_bulks_angstrom": 3.7, "k_mesh": [4, 2, 1], "largest_force_eV_per_angstrom": 0.178, "relaxation_settled": true, "thickest_mixed_layer_angstrom": 1.9, "contact_atoms": 73, "contact_atoms_over_3.6_angstrom_from_the_semiconductors": 37, "structure_from_the_learned_potential": {"lattice_angstrom": [[4.002, 5.714, 0.0], [-12.006, 5.714, 0.0], [-2.108, 2.186, 38.69]], "species": ["Mo", "Mo", "Mo", "Mo", "Mo", "Mo", "Mo", "Mo", "Mo", "Mo", "Mo", "Mo", "Mo", "Mo", "Mo", "Mo", "Mo", "Mo", "P", "Mo", "Mo", "Mo", "Mo", "Mo", "Mo", "Mo", "Mo", "P", "P", "P", "P", "Mo", "Ga", "In", "P", "P", "Ga", "Ga", "Ga", "In", "In", "P", "In", "In", "P", "P", "P", "Ga", "P", "Ga", "P", "Ga", "P", "Ga", "P", "P", "In", "P", "In", "P", "In", "P", "In", "Ga", "P", "Ga", "P", "Ga", "P", "Ga", "P", "P", "In", "P", "In", "P", "In", "P", "In", "Ga", "P", "Ga", "P", "Ga", "P", "Ga", "P", "P", "In", "P", "In", "P", "In", "P", "In", "Ga", "P", "Ga", "P", "Ga", "P", "Ga", "P", "P", "P", "P", "P", "In", "In", "In", "In", "Ga", "Ga", "Ga", "Ga", "P", "P", "P", "P", "P", "In", "P", "In", "In", "In", "Ga", "Mo", "Ga", "Ga", "P", "P", "P", "P", "P", "P", "P", "Mo", "Mo", "Mo", "Mo", "Mo", "Mo", "Mo", "Mo", "Mo", "Mo", "Mo", "Mo", "Mo", "Mo", "Mo", "Mo", "Mo", "Mo", "Mo", "Mo", "Mo", "Mo", "Mo", "Mo", "Mo", "Mo", "Mo", "Mo", "Mo", "Mo", "Mo", "Mo", "Mo", "Mo", "Mo", "Mo", "Mo", "Mo", "Mo", "Mo", "Mo", "Mo", "Mo", "Mo", "Mo"], "cartesian_positions_angstrom": [[-0.761, 3.571, -15.537], [-3.871, 4.224, -15.479], [-6.981, 4.87, -15.474], [-9.66, 8.646, -15.463], [-0.312, 6.777, -15.476], [-6.553, 8.036, -15.452], [2.805, 6.127, -15.454], [-3.425, 7.399, -15.455], [-10.101, 5.494, -15.417], [1.022, 4.859, -13.972], [-4.766, 9.391, -13.899], [-5.207, 6.153, -13.905], [-2.521, 2.327, -13.928], [-7.904, 9.943, -13.891], [0.547, 1.603, -13.872], [-5.707, 2.955, -13.87], [-2.078, 5.414, -13.886], [-8.332, 6.775, -13.821], [-0.566, 3.54, -12.855], [-3.509, 7.4, -12.384], [-0.325, 6.762, -12.37], [-3.858, 4.177, -12.366], [-6.533, 8.097, -12.33], [-6.932, 5.003, -12.332], [-9.758, 8.568, -12.29], [-10.166, 5.552, -12.134], [2.603, 5.954, -12.186], [-4.662, 9.319, -11.366], [-7.956, 9.782, -11.334], [-2.194, 5.614, -11.32], [-2.635, 2.344, -11.261], [-0.204, 2.151, -10.931], [0.562, 4.791, -10.675], [-5.658, 2.836, -10.604], [-6.342, 6.804, -10.248], [-9.93, 7.259, -10.233], [-4.432, 5.405, -10.076], [-8.279, 5.548, -9.798], [3.574, 5.735, -9.574], [-1.846, 2.802, -8.246], [-6.066, 8.376, -8.14], [0.036, 4.55, -8.147], [-10.125, 8.576, -7.961], [-1.966, 8.596, -7.924], [-3.91, 4.424, -7.955], [-8.019, 9.996, -7.854], [-8.116, 4.284, -7.858], [-8.004, 5.714, -6.003], [-6.003, 7.021, -6.003], [-4.002, 5.714, -6.003], [-2.001, 7.021, -6.003], [4.002, 5.714, -6.003], [-10.005, 7.021, -6.003], [0.0, 5.714, -6.003], [-2.001, 1.308, -6.003], [-8.004, 4.406, -4.002], [-6.003, 8.57, -4.002], [-4.002, 4.406, -4.002], [-6.003, 2.857, -4.002], [-8.004, 10.119, -4.002], [2.001, 2.857, -4.002], [0.0, 4.406, -4.002], [-2.001, 2.857, -4.002], [-8.004, 5.714, -2.001], [-6.003, 7.021, -2.001], [-4.002, 5.714, -2.001], [-2.001, 7.021, -2.001], [4.002, 5.714, -2.001], [-10.005, 7.021, -2.001], [0.0, 5.714, -2.001], [-2.001, 1.308, -2.001], [-8.004, 4.406, 0.0], [-6.003, 8.57, 0.0], [-4.002, 4.406, 0.0], [-6.003, 2.857, 0.0], [-8.004, 10.119, 0.0], [2.001, 2.857, 0.0], [0.0, 4.406, 0.0], [-2.001, 2.857, 0.0], [-8.004, 5.714, 2.001], [-6.003, 7.021, 2.001], [-4.002, 5.714, 2.001], [-2.001, 7.021, 2.001], [4.002, 5.714, 2.001], [-10.005, 7.021, 2.001], [0.0, 5.714, 2.001], [-2.001, 1.308, 2.001], [-8.004, 4.406, 4.002], [-6.003, 8.57, 4.002], [-4.002, 4.406, 4.002], [-6.003, 2.857, 4.002], [-8.004, 10.119, 4.002], [2.001, 2.857, 4.002], [0.0, 4.406, 4.002], [-2.001, 2.857, 4.002], [-8.004, 5.714, 6.003], [-6.003, 7.021, 6.003], [-4.002, 5.714, 6.003], [-2.001, 7.021, 6.003], [4.002, 5.714, 6.003], [-10.005, 7.021, 6.003], [0.0, 5.714, 6.003], [-2.001, 1.308, 6.003], [-0.038, 4.32, 7.924], [-8.047, 10.102, 7.951], [-7.958, 4.367, 7.963], [-3.963, 4.446, 8.002], [-6.019, 8.584, 7.999], [-10.016, 8.533, 8.022], [-1.928, 8.545, 8.084], [-2.041, 2.768, 8.107], [-3.996, 5.887, 9.873], [-0.072, 5.54, 9.908], [-8.184, 11.418, 9.915], [-8.05, 5.631, 9.946], [-10.084, 6.865, 9.96], [-6.0, 7.124, 10.09], [-2.14, 1.288, 10.223], [-1.904, 7.079, 10.237], [-8.064, 9.927, 11.696], [-5.575, 9.185, 11.688], [-0.292, 3.999, 11.786], [-3.386, 4.417, 11.958], [-6.492, 4.662, 12.034], [-10.064, 8.357, 11.988], [-0.568, 7.219, 12.419], [-1.89, 2.189, 12.573], [0.41, 5.076, 13.808], [-8.7, 10.407, 13.904], [-2.875, 5.736, 14.216], [-0.176, 1.928, 14.246], [-6.002, 6.366, 14.221], [-2.461, 8.929, 14.235], [-9.093, 7.058, 14.236], [-5.579, 9.551, 14.303], [-3.31, 2.677, 14.355], [-1.13, 7.072, 15.166], [-4.201, 7.626, 15.28], [1.605, 3.152, 15.361], [-7.781, 5.096, 15.321], [-4.673, 4.492, 15.342], [-7.283, 8.211, 15.366], [-10.814, 5.772, 15.381], [1.994, 6.491, 15.374], [-1.519, 3.894, 15.377], [-8.658, 10.219, 16.93], [0.25, 5.15, 16.921], [-0.197, 1.966, 16.974], [-2.859, 5.768, 16.961], [-9.107, 7.034, 16.978], [-2.416, 8.918, 16.966], [-6.002, 6.404, 16.971], [-3.283, 2.592, 17.0], [-5.537, 9.567, 17.001], [-1.09, 7.027, 18.459], [-4.204, 7.669, 18.476], [1.589, 3.242, 18.506], [-10.884, 5.771, 18.5], [-7.763, 5.134, 18.493], [-4.642, 4.495, 18.489], [-7.314, 8.315, 18.504], [2.023, 6.396, 18.516], [-1.52, 3.866, 18.505], [-2.427, 8.945, 20.069], [-2.861, 5.77, 20.06], [-3.314, 2.595, 20.084], [-5.54, 9.578, 20.086], [-5.98, 6.403, 20.07], [-8.649, 10.211, 20.076], [-9.094, 7.037, 20.075], [0.252, 5.136, 20.07], [-0.2, 1.959, 20.092], [-7.761, 5.137, 21.669], [-4.21, 7.678, 21.652], [-4.653, 4.498, 21.638], [-10.867, 5.773, 21.668], [-7.318, 8.312, 21.66], [2.021, 6.401, 21.671], [1.578, 3.232, 21.688], [-1.092, 7.039, 21.622], [-1.534, 3.855, 21.66]]}, "structure_relaxed_in_r2scan": {"lattice_angstrom": [[4.002, 5.714, 0.0], [-12.006, 5.714, 0.0], [-2.072, 2.157, 38.559]], "species": ["Mo", "Mo", "Mo", "Mo", "Mo", "Mo", "Mo", "Mo", "Mo", "Mo", "Mo", "Mo", "Mo", "Mo", "Mo", "Mo", "Mo", "Mo", "P", "Mo", "Mo", "Mo", "Mo", "Mo", "Mo", "Mo", "Mo", "P", "P", "P", "P", "Mo", "Ga", "In", "P", "P", "Ga", "Ga", "Ga", "In", "In", "P", "In", "In", "P", "P", "P", "Ga", "P", "Ga", "P", "Ga", "P", "Ga", "P", "P", "In", "P", "In", "P", "In", "P", "In", "Ga", "P", "Ga", "P", "Ga", "P", "Ga", "P", "P", "In", "P", "In", "P", "In", "P", "In", "Ga", "P", "Ga", "P", "Ga", "P", "Ga", "P", "P", "In", "P", "In", "P", "In", "P", "In", "Ga", "P", "Ga", "P", "Ga", "P", "Ga", "P", "P", "P", "P", "P", "In", "In", "In", "In", "Ga", "Ga", "Ga", "Ga", "P", "P", "P", "P", "P", "In", "P", "In", "In", "In", "Ga", "Mo", "Ga", "Ga", "P", "P", "P", "P", "P", "P", "P", "Mo", "Mo", "Mo", "Mo", "Mo", "Mo", "Mo", "Mo", "Mo", "Mo", "Mo", "Mo", "Mo", "Mo", "Mo", "Mo", "Mo", "Mo", "Mo", "Mo", "Mo", "Mo", "Mo", "Mo", "Mo", "Mo", "Mo", "Mo", "Mo", "Mo", "Mo", "Mo", "Mo", "Mo", "Mo", "Mo", "Mo", "Mo", "Mo", "Mo", "Mo", "Mo", "Mo", "Mo", "Mo"], "cartesian_positions_angstrom": [[-0.734, 3.584, -15.519], [-3.84, 4.235, -15.458], [-6.942, 4.872, -15.46], [-9.621, 8.652, -15.456], [-0.278, 6.804, -15.447], [-6.509, 8.054, -15.445], [2.855, 6.139, -15.45], [-3.387, 7.413, -15.456], [-10.058, 5.502, -15.417], [1.075, 4.885, -13.992], [-4.722, 9.396, -13.877], [-5.177, 6.174, -13.898], [-2.464, 2.323, -13.863], [-7.86, 9.951, -13.895], [0.595, 1.634, -13.912], [-5.659, 2.976, -13.848], [-2.044, 5.436, -13.86], [-8.304, 6.778, -13.83], [-0.541, 3.602, -12.894], [-3.496, 7.383, -12.409], [-0.343, 6.834, -12.367], [-3.891, 4.247, -12.35], [-6.52, 8.069, -12.345], [-6.927, 5.079, -12.303], [-9.77, 8.573, -12.274], [-10.12, 5.591, -12.166], [2.59, 5.948, -12.166], [-4.628, 9.283, -11.349], [-7.923, 9.794, -11.392], [-2.163, 5.63, -11.292], [-2.679, 2.388, -11.205], [-0.266, 2.185, -11.005], [0.585, 4.794, -10.695], [-5.704, 2.861, -10.598], [-6.394, 6.858, -10.212], [-10.022, 7.273, -10.207], [-4.502, 5.415, -10.072], [-8.348, 5.568, -9.829], [3.543, 5.768, -9.609], [-1.852, 2.792, -8.259], [-6.07, 8.395, -8.114], [0.041, 4.542, -8.17], [-10.094, 8.594, -7.938], [-1.963, 8.624, -7.921], [-3.909, 4.441, -7.956], [-8.009, 10.034, -7.887], [-8.122, 4.309, -7.877], [-8.004, 5.714, -6.003], [-6.003, 7.021, -6.003], [-4.002, 5.714, -6.003], [-2.001, 7.021, -6.003], [4.002, 5.714, -6.003], [-10.005, 7.021, -6.003], [0.0, 5.714, -6.003], [-2.001, 1.308, -6.003], [-8.004, 4.406, -4.002], [-6.003, 8.57, -4.002], [-4.002, 4.406, -4.002], [-6.003, 2.857, -4.002], [-8.004, 10.119, -4.002], [2.001, 2.857, -4.002], [0.0, 4.406, -4.002], [-2.001, 2.857, -4.002], [-8.004, 5.714, -2.001], [-6.003, 7.021, -2.001], [-4.002, 5.714, -2.001], [-2.001, 7.021, -2.001], [4.002, 5.714, -2.001], [-10.005, 7.021, -2.001], [0.0, 5.714, -2.001], [-2.001, 1.308, -2.001], [-8.004, 4.406, 0.0], [-6.003, 8.57, 0.0], [-4.002, 4.406, 0.0], [-6.003, 2.857, 0.0], [-8.004, 10.119, 0.0], [2.001, 2.857, 0.0], [0.0, 4.406, 0.0], [-2.001, 2.857, 0.0], [-8.004, 5.714, 2.001], [-6.003, 7.021, 2.001], [-4.002, 5.714, 2.001], [-2.001, 7.021, 2.001], [4.002, 5.714, 2.001], [-10.005, 7.021, 2.001], [0.0, 5.714, 2.001], [-2.001, 1.308, 2.001], [-8.004, 4.406, 4.002], [-6.003, 8.57, 4.002], [-4.002, 4.406, 4.002], [-6.003, 2.857, 4.002], [-8.004, 10.119, 4.002], [2.001, 2.857, 4.002], [0.0, 4.406, 4.002], [-2.001, 2.857, 4.002], [-8.004, 5.714, 6.003], [-6.003, 7.021, 6.003], [-4.002, 5.714, 6.003], [-2.001, 7.021, 6.003], [4.002, 5.714, 6.003], [-10.005, 7.021, 6.003], [0.0, 5.714, 6.003], [-2.001, 1.308, 6.003], [-0.04, 4.327, 7.929], [-8.054, 10.109, 7.947], [-7.969, 4.382, 7.962], [-3.956, 4.425, 7.986], [-6.014, 8.622, 7.971], [-10.03, 8.527, 8.042], [-1.933, 8.566, 8.075], [-2.039, 2.752, 8.117], [-3.971, 5.775, 9.935], [-0.107, 5.559, 9.92], [-8.11, 11.42, 9.911], [-8.007, 5.722, 9.888], [-10.072, 6.927, 10.027], [-5.982, 7.016, 9.917], [-2.128, 1.252, 10.235], [-1.946, 7.072, 10.167], [-8.107, 9.879, 11.658], [-6.151, 8.296, 12.11], [-0.446, 4.08, 11.795], [-3.63, 4.361, 12.08], [-7.775, 4.679, 12.297], [-10.241, 8.497, 12.019], [-0.905, 7.423, 12.382], [-1.922, 2.166, 12.561], [0.475, 5.189, 13.706], [-8.666, 10.433, 13.831], [-2.765, 5.761, 14.211], [-0.118, 1.942, 14.138], [-5.875, 6.355, 14.106], [-2.332, 8.931, 14.039], [-8.976, 7.046, 14.144], [-5.53, 9.614, 14.315], [-3.287, 2.645, 14.339], [-1.057, 7.075, 15.21], [-4.1, 7.659, 15.216], [1.673, 3.135, 15.247], [-7.642, 5.088, 15.188], [-4.613, 4.498, 15.21], [-7.183, 8.179, 15.3], [-10.739, 5.78, 15.34], [2.078, 6.482, 15.303], [-1.45, 3.889, 15.27], [-8.58, 10.212, 16.841], [0.324, 5.128, 16.852], [-0.118, 1.966, 16.867], [-2.788, 5.772, 16.896], [-9.021, 7.03, 16.883], [-2.342, 8.942, 16.886], [-5.904, 6.412, 16.9], [-3.207, 2.59, 16.924], [-5.443, 9.571, 16.928], [-1.008, 7.018, 18.4], [-4.12, 7.661, 18.416], [1.675, 3.231, 18.408], [-10.797, 5.762, 18.42], [-7.676, 5.129, 18.414], [-4.566, 4.484, 18.396], [-7.236, 8.308, 18.422], [2.112, 6.385, 18.428], [-1.429, 3.858, 18.411], [-2.352, 8.942, 19.984], [-2.779, 5.765, 19.968], [-3.239, 2.592, 19.974], [-5.464, 9.568, 19.985], [-5.89, 6.398, 19.978], [-8.568, 10.2, 19.977], [-9.015, 7.03, 19.962], [0.336, 5.13, 19.964], [-0.121, 1.956, 19.978], [-7.686, 5.12, 21.576], [-4.133, 7.658, 21.559], [-4.587, 4.477, 21.539], [-10.795, 5.759, 21.566], [-7.245, 8.295, 21.556], [2.11, 6.388, 21.565], [1.648, 3.222, 21.561], [-1.006, 7.026, 21.527], [-1.464, 3.847, 21.527]]}}, {"contact_face": "(110)", "contact_strains_percent": [3.3, -3.0], "area_angstrom2": 91.5, "formula": "Ga24In26Mo75P55", "electron_barrier_eV": 0.92, "hole_barrier_eV": 0.82, "interface_energy_J_per_m2": 1.12, "depth_of_the_deepest_atom_whose_bonding_differs_from_the_bulks_angstrom": 3.9, "k_mesh": [4, 2, 1], "largest_force_eV_per_angstrom": 0.108, "relaxation_settled": true, "thickest_mixed_layer_angstrom": 2.4, "contact_atoms": 75, "contact_atoms_over_3.6_angstrom_from_the_semiconductors": 37, "structure_from_the_learned_potential": {"lattice_angstrom": [[4.002, 5.714, 0.0], [-12.006, 5.714, 0.0], [-6.978, -0.223, 38.479]], "species": ["Mo", "Mo", "Mo", "Mo", "Mo", "Mo", "Mo", "Mo", "Mo", "Mo", "Mo", "Mo", "Mo", "P", "Mo", "Mo", "Mo", "Mo", "Mo", "Mo", "Mo", "Mo", "Mo", "Mo", "Mo", "Mo", "P", "P", "P", "P", "Mo", "P", "P", "In", "In", "Ga", "Ga", "Ga", "Ga", "In", "In", "P", "In", "In", "P", "P", "P", "Ga", "P", "Ga", "P", "Ga", "P", "Ga", "P", "P", "In", "P", "In", "P", "In", "P", "In", "Ga", "P", "Ga", "P", "Ga", "P", "Ga", "P", "P", "In", "P", "In", "P", "In", "P", "In", "Ga", "P", "Ga", "P", "Ga", "P", "Ga", "P", "P", "In", "P", "In", "P", "In", "P", "In", "Ga", "P", "Ga", "P", "Ga", "P", "Ga", "P", "P", "P", "P", "In", "P", "In", "In", "In", "Ga", "P", "Ga", "Ga", "P", "P", "Ga", "P", "In", "In", "In", "P", "P", "In", "P", "P", "Mo", "Mo", "Mo", "Mo", "Mo", "Mo", "Mo", "Mo", "Mo", "P", "Mo", "P", "P", "P", "Mo", "Mo", "Mo", "Mo", "Mo", "Mo", "Mo", "Mo", "Mo", "Mo", "Mo", "Mo", "Mo", "Mo", "Mo", "Mo", "Mo", "Mo", "Mo", "Mo", "Mo", "Mo", "Mo", "Mo", "Mo", "Mo", "Mo", "Mo", "Mo", "Mo", "Mo", "Mo", "Mo", "Mo", "Mo", "Mo", "Mo", "Mo", "Mo"], "cartesian_positions_angstrom": [[-3.918, 9.139, -15.292], [-0.195, 2.166, -15.282], [-2.34, 4.413, -15.252], [-5.107, 3.926, -15.242], [-10.029, 5.604, -15.241], [-4.56, 6.522, -15.227], [-2.934, 1.754, -15.239], [0.416, 4.829, -15.23], [3.188, 5.214, -15.202], [-9.423, 8.281, -15.197], [-7.26, 6.066, -15.2], [-6.706, 8.725, -15.181], [-1.748, 7.018, -15.17], [-3.133, 8.035, -13.279], [-3.998, 2.823, -13.12], [-11.109, 6.668, -13.12], [1.457, 3.679, -13.05], [-8.337, 7.094, -13.052], [-0.612, 6.025, -13.023], [-1.332, 3.343, -13.02], [2.213, 6.334, -13.028], [-8.922, 4.47, -12.986], [-3.471, 5.556, -12.989], [-7.728, 9.77, -12.909], [-6.285, 4.734, -12.901], [-5.658, 7.624, -12.896], [0.012, 2.3, -11.347], [-5.147, 6.01, -11.206], [-1.862, 4.938, -11.176], [-10.112, 5.603, -11.142], [-9.585, 8.043, -10.979], [2.025, 4.936, -11.01], [-7.092, 8.07, -10.925], [-1.725, 8.212, -10.882], [-2.682, 2.051, -10.631], [-7.663, 5.423, -10.514], [-7.911, 10.368, -9.938], [0.039, 5.251, -9.766], [-3.443, 5.95, -9.602], [-9.992, 8.24, -8.215], [-5.938, 8.477, -8.185], [-8.024, 4.521, -8.172], [-2.12, 8.559, -8.067], [-2.071, 2.8, -8.004], [-4.022, 4.406, -7.902], [-8.027, 9.864, -7.715], [0.035, 4.178, -7.749], [-8.004, 5.714, -6.003], [-6.003, 7.021, -6.003], [-4.002, 5.714, -6.003], [-2.001, 7.021, -6.003], [4.002, 5.714, -6.003], [-10.005, 7.021, -6.003], [0.0, 5.714, -6.003], [-2.001, 1.308, -6.003], [-8.004, 4.406, -4.002], [-6.003, 8.57, -4.002], [-4.002, 4.406, -4.002], [-6.003, 2.857, -4.002], [-8.004, 10.119, -4.002], [2.001, 2.857, -4.002], [0.0, 4.406, -4.002], [-2.001, 2.857, -4.002], [-8.004, 5.714, -2.001], [-6.003, 7.021, -2.001], [-4.002, 5.714, -2.001], [-2.001, 7.021, -2.001], [4.002, 5.714, -2.001], [-10.005, 7.021, -2.001], [0.0, 5.714, -2.001], [-2.001, 1.308, -2.001], [-8.004, 4.406, 0.0], [-6.003, 8.57, 0.0], [-4.002, 4.406, 0.0], [-6.003, 2.857, 0.0], [-8.004, 10.119, 0.0], [2.001, 2.857, 0.0], [0.0, 4.406, 0.0], [-2.001, 2.857, 0.0], [-8.004, 5.714, 2.001], [-6.003, 7.021, 2.001], [-4.002, 5.714, 2.001], [-2.001, 7.021, 2.001], [4.002, 5.714, 2.001], [-10.005, 7.021, 2.001], [0.0, 5.714, 2.001], [-2.001, 1.308, 2.001], [-8.004, 4.406, 4.002], [-6.003, 8.57, 4.002], [-4.002, 4.406, 4.002], [-6.003, 2.857, 4.002], [-8.004, 10.119, 4.002], [2.001, 2.857, 4.002], [0.0, 4.406, 4.002], [-2.001, 2.857, 4.002], [-8.004, 5.714, 6.003], [-6.003, 7.021, 6.003], [-4.002, 5.714, 6.003], [-2.001, 7.021, 6.003], [4.002, 5.714, 6.003], [-10.005, 7.021, 6.003], [0.0, 5.714, 6.003], [-2.001, 1.308, 6.003], [-3.991, 4.439, 7.967], [0.015, 4.387, 7.992], [-8.04, 4.399, 8.018], [-2.001, 8.642, 7.934], [-7.993, 10.134, 8.064], [-2.013, 2.858, 7.996], [-9.979, 8.571, 8.027], [-6.008, 8.512, 8.055], [-0.006, 5.807, 9.887], [-2.023, 7.04, 9.864], [-3.878, 5.54, 10.097], [-8.063, 11.513, 10.034], [-9.954, 6.949, 10.011], [-5.959, 6.884, 10.048], [-7.962, 5.563, 10.107], [-2.053, 1.435, 10.083], [-2.716, 3.499, 11.638], [-6.244, 8.491, 11.974], [-1.714, 8.242, 12.035], [-0.141, 4.965, 12.152], [-7.912, 4.146, 12.145], [-9.985, 7.808, 12.361], [-8.175, 10.774, 12.337], [-4.56, 5.735, 13.322], [1.764, 4.951, 13.583], [-1.028, 3.595, 13.983], [-0.532, 6.487, 14.117], [-8.049, 9.06, 14.182], [-4.122, 3.371, 14.254], [-6.625, 4.676, 14.273], [-5.338, 9.938, 14.331], [0.346, 0.668, 14.316], [-3.288, 7.647, 14.372], [-2.131, 1.504, 14.433], [-6.074, 7.225, 14.52], [-2.609, 5.297, 14.591], [-8.616, 6.594, 14.591], [1.143, 3.04, 14.759], [-4.281, 8.766, 16.498], [2.819, 4.806, 16.439], [-10.494, 5.228, 16.485], [-5.522, 3.444, 16.544], [-9.73, 7.799, 16.51], [0.082, 4.439, 16.499], [-4.852, 6.036, 16.52], [-0.638, 1.781, 16.533], [0.628, 7.012, 16.569], [-2.692, 3.891, 16.593], [-7.626, 5.634, 16.605], [-2.123, 6.572, 16.62], [-7.003, 8.316, 16.638], [-3.789, 4.991, 18.772], [-3.183, 7.637, 18.788], [-5.916, 7.185, 18.762], [-6.551, 4.546, 18.775], [-5.334, 9.848, 18.795], [-8.11, 9.41, 18.745], [1.15, 3.262, 18.741], [-8.727, 6.74, 18.804], [-11.505, 6.331, 18.735], [1.762, 5.879, 18.757], [-1.011, 5.441, 18.792], [-1.62, 2.813, 18.79], [-4.398, 2.367, 18.798], [-4.863, 6.096, 21.012], [-4.253, 8.756, 21.011], [-7.028, 8.301, 21.02], [-7.628, 5.688, 21.031], [-10.418, 5.229, 21.02], [2.824, 4.79, 20.999], [0.053, 4.341, 20.998], [-9.806, 7.86, 21.004], [-0.57, 1.695, 20.991], [0.68, 6.973, 21.011], [-2.097, 6.543, 21.018], [-2.713, 3.89, 21.026], [-5.477, 3.474, 21.014]]}, "structure_relaxed_in_r2scan": {"lattice_angstrom": [[4.002, 5.714, 0.0], [-12.006, 5.714, 0.0], [-6.945, -0.271, 38.539]], "species": ["Mo", "Mo", "Mo", "Mo", "Mo", "Mo", "Mo", "Mo", "Mo", "Mo", "Mo", "Mo", "Mo", "P", "Mo", "Mo", "Mo", "Mo", "Mo", "Mo", "Mo", "Mo", "Mo", "Mo", "Mo", "Mo", "P", "P", "P", "P", "Mo", "P", "P", "In", "In", "Ga", "Ga", "Ga", "Ga", "In", "In", "P", "In", "In", "P", "P", "P", "Ga", "P", "Ga", "P", "Ga", "P", "Ga", "P", "P", "In", "P", "In", "P", "In", "P", "In", "Ga", "P", "Ga", "P", "Ga", "P", "Ga", "P", "P", "In", "P", "In", "P", "In", "P", "In", "Ga", "P", "Ga", "P", "Ga", "P", "Ga", "P", "P", "In", "P", "In", "P", "In", "P", "In", "Ga", "P", "Ga", "P", "Ga", "P", "Ga", "P", "P", "P", "P", "In", "P", "In", "In", "In", "Ga", "P", "Ga", "Ga", "P", "P", "Ga", "P", "In", "In", "In", "P", "P", "In", "P", "P", "Mo", "Mo", "Mo", "Mo", "Mo", "Mo", "Mo", "Mo", "Mo", "P", "Mo", "P", "P", "P", "Mo", "Mo", "Mo", "Mo", "Mo", "Mo", "Mo", "Mo", "Mo", "Mo", "Mo", "Mo", "Mo", "Mo", "Mo", "Mo", "Mo", "Mo", "Mo", "Mo", "Mo", "Mo", "Mo", "Mo", "Mo", "Mo", "Mo", "Mo", "Mo", "Mo", "Mo", "Mo", "Mo", "Mo", "Mo", "Mo", "Mo", "Mo", "Mo"], "cartesian_positions_angstrom": [[-3.941, 9.195, -15.42], [-0.212, 2.19, -15.374], [-2.377, 4.426, -15.325], [-5.118, 3.96, -15.293], [-10.065, 5.645, -15.357], [-4.572, 6.581, -15.348], [-2.967, 1.788, -15.31], [0.385, 4.841, -15.329], [3.152, 5.26, -15.308], [-9.454, 8.318, -15.29], [-7.282, 6.116, -15.302], [-6.739, 8.76, -15.303], [-1.758, 7.052, -15.276], [-3.161, 8.079, -13.424], [-4.044, 2.838, -13.169], [-11.126, 6.718, -13.193], [1.417, 3.728, -13.148], [-8.379, 7.113, -13.135], [-0.595, 6.021, -13.129], [-1.328, 3.342, -13.124], [2.175, 6.341, -13.112], [-8.992, 4.512, -13.129], [-3.393, 5.686, -13.051], [-7.777, 9.803, -13.03], [-6.372, 4.643, -12.923], [-5.704, 7.613, -13.024], [-0.05, 2.299, -11.389], [-5.11, 5.906, -11.387], [-1.911, 4.929, -11.276], [-10.072, 5.657, -11.194], [-9.636, 8.108, -11.05], [2.018, 4.97, -11.04], [-7.179, 8.174, -11.157], [-1.857, 7.907, -10.948], [-2.77, 2.137, -10.663], [-7.769, 4.789, -10.617], [-7.901, 10.332, -10.011], [-0.018, 5.326, -9.82], [-4.462, 6.419, -9.225], [-9.936, 8.241, -8.256], [-5.785, 8.482, -8.088], [-7.946, 4.543, -8.18], [-2.06, 8.537, -8.087], [-2.048, 2.845, -8.034], [-4.043, 4.456, -7.953], [-7.932, 9.854, -7.766], [0.071, 4.217, -7.798], [-8.004, 5.714, -6.003], [-6.003, 7.021, -6.003], [-4.002, 5.714, -6.003], [-2.001, 7.021, -6.003], [4.002, 5.714, -6.003], [-10.005, 7.021, -6.003], [0.0, 5.714, -6.003], [-2.001, 1.308, -6.003], [-8.004, 4.406, -4.002], [-6.003, 8.57, -4.002], [-4.002, 4.406, -4.002], [-6.003, 2.857, -4.002], [-8.004, 10.119, -4.002], [2.001, 2.857, -4.002], [0.0, 4.406, -4.002], [-2.001, 2.857, -4.002], [-8.004, 5.714, -2.001], [-6.003, 7.021, -2.001], [-4.002, 5.714, -2.001], [-2.001, 7.021, -2.001], [4.002, 5.714, -2.001], [-10.005, 7.021, -2.001], [0.0, 5.714, -2.001], [-2.001, 1.308, -2.001], [-8.004, 4.406, 0.0], [-6.003, 8.57, 0.0], [-4.002, 4.406, 0.0], [-6.003, 2.857, 0.0], [-8.004, 10.119, 0.0], [2.001, 2.857, 0.0], [0.0, 4.406, 0.0], [-2.001, 2.857, 0.0], [-8.004, 5.714, 2.001], [-6.003, 7.021, 2.001], [-4.002, 5.714, 2.001], [-2.001, 7.021, 2.001], [4.002, 5.714, 2.001], [-10.005, 7.021, 2.001], [0.0, 5.714, 2.001], [-2.001, 1.308, 2.001], [-8.004, 4.406, 4.002], [-6.003, 8.57, 4.002], [-4.002, 4.406, 4.002], [-6.003, 2.857, 4.002], [-8.004, 10.119, 4.002], [2.001, 2.857, 4.002], [0.0, 4.406, 4.002], [-2.001, 2.857, 4.002], [-8.004, 5.714, 6.003], [-6.003, 7.021, 6.003], [-4.002, 5.714, 6.003], [-2.001, 7.021, 6.003], [4.002, 5.714, 6.003], [-10.005, 7.021, 6.003], [0.0, 5.714, 6.003], [-2.001, 1.308, 6.003], [-4.005, 4.444, 7.962], [0.014, 4.384, 7.983], [-8.042, 4.401, 8.031], [-2.002, 8.632, 7.948], [-8.001, 10.143, 8.072], [-2.026, 2.87, 7.982], [-9.98, 8.569, 8.018], [-6.019, 8.517, 8.056], [0.044, 5.796, 9.883], [-1.985, 7.02, 9.881], [-3.863, 5.534, 10.125], [-8.065, 11.534, 10.052], [-9.98, 7.0, 10.035], [-5.967, 6.893, 10.052], [-7.981, 5.593, 10.121], [-2.047, 1.473, 10.08], [-2.752, 3.461, 11.673], [-6.251, 8.475, 11.986], [-1.7, 8.198, 12.044], [0.032, 4.898, 12.126], [-7.944, 4.12, 12.143], [-10.237, 8.091, 12.278], [-8.162, 10.836, 12.386], [-4.586, 5.803, 13.256], [1.816, 5.093, 13.755], [-0.951, 3.629, 13.952], [-0.483, 6.51, 14.105], [-8.117, 9.057, 14.149], [-4.202, 3.441, 14.259], [-6.648, 4.682, 14.237], [-5.324, 9.882, 14.362], [0.522, 0.707, 14.332], [-3.309, 7.658, 14.326], [-2.156, 1.693, 14.396], [-6.155, 7.192, 14.526], [-2.577, 5.342, 14.504], [-8.75, 6.572, 14.569], [1.197, 3.103, 14.838], [-4.301, 8.714, 16.515], [2.857, 4.778, 16.474], [-10.467, 5.205, 16.51], [-5.543, 3.406, 16.533], [-9.723, 7.793, 16.586], [0.107, 4.417, 16.57], [-4.874, 6.014, 16.507], [-0.61, 1.776, 16.505], [0.636, 6.975, 16.513], [-2.689, 3.9, 16.508], [-7.64, 5.598, 16.592], [-2.13, 6.54, 16.586], [-7.02, 8.278, 16.638], [-3.802, 4.963, 18.747], [-3.196, 7.604, 18.778], [-5.929, 7.159, 18.776], [-6.561, 4.504, 18.77], [-5.34, 9.804, 18.784], [-8.094, 9.393, 18.754], [1.14, 3.231, 18.758], [-8.715, 6.715, 18.807], [-11.489, 6.318, 18.745], [1.785, 5.873, 18.752], [-1.013, 5.426, 18.772], [-1.626, 2.8, 18.763], [-4.396, 2.342, 18.758], [-4.869, 6.074, 20.989], [-4.261, 8.738, 20.99], [-7.025, 8.292, 21.01], [-7.621, 5.653, 21.013], [-10.414, 5.208, 21.004], [2.835, 4.775, 20.98], [0.053, 4.334, 20.959], [-9.782, 7.844, 20.974], [-0.555, 1.686, 20.969], [0.685, 6.958, 20.976], [-2.093, 6.53, 20.984], [-2.714, 3.869, 20.981], [-5.468, 3.447, 20.983]]}}], "notes_on_the_results": {"notes": ["in cells 1, 2 and 3 the two interfaces together are rich in the semiconductor's anions, as the search could choose among a face's endings and add atoms; a real contact with fewer to draw on could have another barrier", "in all of its cells the two crystals have mixed, so the interface isn't abrupt: the barrier there is that of the mixed layer found, and not of the contact's own crystal and face, and the interface energy includes the heat of that reaction, as far as this thin cell and short search let it go", "the search could add or remove atoms at the chemical potentials given, as if from a reservoir, and the interface energy includes what that gained; had the two crystals been their only source, with pure elements left over or the alloy's proportions shifted, the same cells would give 1.12 J/m², or less if those elements reacted in turn"]}, "run_times": ["structure search with the learned potential PET-MAD, 5 runs (104 to 201 atoms): 472 to 1,155 s each on 16 vCPUs (AMD EPYC, Intel Xeon).", "r²SCAN relaxation in our DFT code, 3 runs (180 to 185 atoms): 304 to 735 s each on 16 vCPUs (AMD EPYC).", "r²SCAN single point in our DFT code (185 atoms): 712 s on 60 vCPUs (AMD EPYC).", "r²SCAN single point in our DFT code, 2 runs (180 to 181 atoms): 208 to 238 s each on 16 vCPUs (AMD EPYC)."]}